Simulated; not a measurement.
{"formula": "MgNb2O6", "space_group": "Pbcn", "property": "electronic permittivity and Born charges", "method": {"name": "HSE06 perturbation theory, with the ions held, on the structure from r²SCAN", "program": "dft", "known_error": "In our tests of HSE06 on 19 crystals without moments, the electronic permittivity was typically 2% from the measured one, and at worst 35% too low."}, "notes": ["The indices and the reflectance, at normal incidence, hold well below the gap and above the vibrations, and the polarisability is by Clausius and Mossotti's relation. A single permittivity is a mean over directions, and the single index and the reflectance follow from the mean electronic permittivity. The principal indices are listed lowest first, and the birefringence is their spread.", "Tensors have x along a and y in the plane of a and b, and a Born tensor is that of the atom at its site's listed position, with a row for each direction of the field. An element's sites are numbered in the structure's order.", "The structure's stability wasn't tested in HSE06.", "The remaining notes are on the crystal's structure and ground state.", "In a wide-gap oxide of Ti, V, Nb, Ta, Mo or W, the gap in r²SCAN is typically 0 to 15% below the measured edge of absorption, by our tests."], "values": {"electronic_permittivity": 4.31, "refractive_index": 2.08, "principal_refractive_indices": [2.001, 2.048, 2.173], "birefringence": 0.172, "reflectance_below_the_gap": 0.122, "electronic_polarisability_Å3_per_formula_unit": 12.8, "electronic_permittivity_tensor": [[4.01, 0, 0], [0, 4.2, 0], [0, 0, 4.72]], "born_charges_e": [{"site": "Mg", "mean": 2.73, "tensor": [[3.45, 0, 0.06], [0, 2.42, 0], [-0.01, 0, 2.31]]}, {"site": "Nb", "mean": 5.82, "tensor": [[4.83, 0.08, 0.31], [-0.83, 5.7, 0.71], [0.23, -0.75, 6.93]]}, {"site": "O1", "mean": -2.18, "tensor": [[-2.47, -1.07, -0.76], [-1.06, -2.3, -0.72], [-0.71, -0.49, -1.76]]}, {"site": "O2", "mean": -2.46, "tensor": [[-1.75, -0.26, 0.48], [-0.16, -2.3, -1.05], [0.66, -1.1, -3.35]]}, {"site": "O3", "mean": -2.54, "tensor": [[-2.34, 0.94, 1.07], [1.33, -2.31, -0.33], [1.32, -0.13, -2.97]]}]}, "structure": {"cell": {"a": 14.218, "b": 5.716, "c": 5.028}, "sites": [["Mg", "4c", 0, 0.1654, 0.25], ["Nb", "8d", 0.1597, 0.3161, 0.748], ["O", "8d", 0.0793, 0.1154, 0.5904], ["O", "8d", 0.0958, 0.3948, 0.0714], ["O", "8d", 0.2444, 0.3751, 0.4202]], "relaxed_in": "r²SCAN", "starting_structure": "a measured one from the Crystallography Open Database"}, "ground_state": {"method": "r²SCAN", "program": "dft", "energy_above_hull_meV_per_atom": 0, "magnetic_order": "none"}, "notes_on_the_results": {"notes": ["The field's k-mesh was a little too coarse. So the response is corrected by two thirds of the change that r²SCAN shows from that mesh to a converged one, since HSE06's electronic permittivity changed by about that share in our tests. Uncorrected, its mean is 4.29."]}, "run_times": {"this_property": ["HSE06 single point (36 atoms, 9 k-points): 83 s on 16 vCPUs (AMD EPYC).", "HSE06 DFPT permittivity and Born charges with their ground state (36 atoms, 9 k-points): 19 min on 16 vCPUs (AMD EPYC).", "r²SCAN DFPT permittivity and Born charges with their ground state (36 atoms, 9 k-points): 2.0 min on 16 vCPUs (AMD EPYC).", "r²SCAN DFPT permittivity and Born charges with their ground state (36 atoms, 24 k-points, 96-point k-mesh for the field's response in a reduced basis): 90 s on one H100 GPU.", "Together these used 6.0 vCPU-hours and 90 s of an H100."]}}